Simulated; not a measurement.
{"formula": "Pd7SnAs2Te2", "space_group": "I4/mmm", "property": "optical response and colour of a metal", "method": {"name": "r²SCAN", "program": "dft", "known_error": "In our tests on 21 metals, its reflectance near 633 nm missed the measured one by 4 percentage points in the median, but by 19 to 28 in copper, TiN and AuAl₂, and in an earlier test by 38 in VN."}, "notes": ["The spectrum is that of independent particles, without local fields or spin–orbit coupling. The free electrons' damping isn't calculated, but taken as 0.1 eV. The transitions between bands are smeared by 0.1 eV, and their lifetimes, which would smooth peaks and dips, are left out.", "A reflectance is a flat surface's at normal incidence, and the colour is that of its mirror reflection in daylight. They and ε are means over polarisations. The film is free-standing and has that mean ε, and the sunlight is AM1.5G. The sphere is far smaller than the wavelength, and a value for a range is a mean over photon energy.", "The lowest plasmon is taken as the first energy at which ε₁ rises through zero with an ε₂ under 2, or under 5 if that zero is sharp. The strongest peak of energy loss can lie far higher. Over 8 eV ε₁ often grazes zero, so the plasmon can be many eV wide, and another zero could have counted. Its energy hasn't been tested against measurement."], "structure": {"cell": {"a": 3.957, "c": 29.618}, "sites": [["Pd", "2a", 0, 0, 0], ["Pd", "4e", 0, 0, 0.2007], ["Pd", "8g", 0, 0.5, 0.0698], ["Sn", "2b", 0, 0, 0.5], ["As", "4e", 0, 0, 0.1189], ["Te", "4e", 0, 0, 0.2917]], "relaxed_in": "r²SCAN", "starting_structure": "a calculated one from the Alexandria database"}, "values": {"unscreened_plasma_energy_of_free_electrons_eV": 4.6, "least_unscreened_plasma_energy_over_polarisations_eV": 1.31, "polarisation_of_plasmon_and_onset": "across c", "lowest_plasmon_eV": 15.27, "interband_onset_eV": null, "reflectance_percent": {"450 nm": 62, "550 nm": 69, "633 nm": 69, "650 nm": 69}, "permittivity_at_633_nm": {"ε1": -13, "ε2": 23}, "interband_ε2": {"0.5 eV": 35, "0.75 eV": 42, "1 eV": 45, "1.25 eV": 46, "1.5 eV": 39, "2 eV": 22, "3 eV": 8.4, "5 eV": 5.2}, "plasmonic_quality_−ε1/ε2_at_633_nm": 0.58, "colour_CIELAB": {"L*": 86, "a*": -2, "b*": 5, "C*": 6}, "sunlight_absorbed_by_an_opaque_piece_percent": 32, "daylight_through_a_10_nm_film_percent": 23, "width_of_hyperbolic_range_eV": 0.34, "absorption_of_a_small_sphere_in_water_um2_per_um3": {"400 to 700 nm": 18, "700 to 1350 nm": 3.3}, "mean_interband_ε2_from_800_to_2500_nm": 42}, "ground_state": {"method": "r²SCAN", "program": "dft", "energy_above_hull_meV_per_atom": 21, "magnetic_order": "none"}, "notes_on_the_results": {"notes": ["The free electrons' plasma energy is 4.60 eV (5.6 across c and 1.3 along c). The plasmon is given for light polarised across c, where the crystal conducts best. That polarisation's ε₁ first rises through zero at 6.67 eV, but with an ε₂ of 3.2 that is too damped to count as a plasmon. With such a loss a zero counts only if its width is under a fifth of its energy, and this one's width is 2.69 eV. The lowest zero that is sharp, or has little loss, is the plasmon at 15.27 eV.", "Up to 8 eV, the mean ε₂ of the transitions between bands has a local peak of 47 at 1.1 eV. For light polarised across c, the ε₂ of the transitions between bands is already over 1 at 0.3 eV, the lowest energy that is looked at, so no onset is given. A clear window, in which it stays under 1 just above the plasmon, is looked for only where the plasmon lies under 5 eV.", "At 633 nm, by axis, ε is −17 + 22i across c and −6.4 + 24i along c. Depending on the polarisation, it reflects 72% across c and 62% along c, a contrast of 10 points.", "The absorption of a small sphere of it in water has no strong, clear peak between 0.5 and 5 eV, but rises to 74 μm² per μm³ by 5 eV. The sphere's plasmon needs ε₁ near −3.5 and a small ε₂.", "From 0.3 eV, the lowest energy that is looked at, to 0.64 eV the crystal is hyperbolic: ε₁ is negative for one polarisation and positive for another, and in both larger in size than ε₂. The loss matters least at 0.44 eV, where ε is −136 + 83i across c and 55 + 20i along c. Its upper end is set by the negative ε₁, and just beyond it ε is −45 + 47i across c."]}, "run_times": {"this_property": ["r²SCAN single point with independent-particle optics (12 atoms, 256 k-points, 128-point k-mesh for the optics, 209 bands, k·p interpolation between the k-points): 2.8 min on 4 vCPUs (Intel Xeon)."]}}